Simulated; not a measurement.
{"formula": "RbSrCdBr5", "space_group": "C2/c", "property": "relaxed structure and formation energy", "method": {"name": "r²SCAN+rVV10", "program": "dft"}, "notes": ["A learned potential took the relaxation's first steps, and DFT finished it. No distortion of lower symmetry was looked for, except any that an order of spins or orbitals brings, so the crystal may be unstable against one.", "The hull is built from a list of measured and predicted phases of these elements, in the same method. Most of those were relaxed by a learned potential and then loosely by DFT, which in a few left the potential's cell as it was.", "A label such as Br1 counts that element's sites, in the structure's order.", "The formation energy is relative to bcc Rb, fcc Sr (ferromagnetic in r²SCAN+rVV10, unlike the real metal; the moments lower that metal by about 8 meV per Sr atom), hcp Cd and solid Br₂.", "Our list of phases has no other structure of this formula, so none was compared.", "The gap of a halide in r²SCAN+rVV10 is typically 25 to 35% too narrow, by our tests."], "values": {"formation_energy_eV_per_atom": -1.747, "energy_above_hull_meV_per_atom": 80, "cohesive_energy_eV_per_atom": 3.19, "band_gap_eV": 3.9, "gap_is_direct": true, "least_direct_gap_eV": 3.9, "density_g_per_cm3": 3.75, "volume_Å3_per_atom": 37.91, "magnetic_order": "none", "dimensions_of_bonding": 3, "is_polar": false, "nearest_neighbours_Å": {"Cd–Br": 2.6, "Sr–Br": 2.92, "Rb–Br": 3.32}, "neighbours": {"Rb": "9 Br (5 at 3.32 to 3.50 and 4 at 4.05 to 4.19 Å)", "Sr": "6 Br (2 at 2.92, 2 at 3.07 and 2 at 3.09 Å) [SrBr₆ octahedron, angles 80 to 100°]", "Cd": "4 Br (2 at 2.60 and 2 at 2.63 Å) [CdBr₄ tetrahedron, angles 100 to 117°]", "Br1": "2 Sr at 2.92 Å (127° apart) and 1 Rb at 3.32 Å", "Br2": "1 Cd at 2.60 Å, 1 Sr at 3.07 Å and 2 Rb at 3.39 and 4.05 Å", "Br3": "1 Cd at 2.63 Å, 1 Sr at 3.09 Å and 2 Rb at 3.50 and 4.19 Å"}, "lowest_mixture_of_other_formulas": [{"formula": "RbSr2Br5", "space_group": "P2_1/c", "share_of_atoms": 0.5, "formation_energy_eV_per_atom": -2.347, "structure_is_from": "the Materials Project"}, {"formula": "RbCdBr3", "space_group": "Pnma", "share_of_atoms": 0.312, "formation_energy_eV_per_atom": -1.463, "structure_is_from": "the Materials Project"}, {"formula": "CdBr2", "space_group": "P6_3mc", "share_of_atoms": 0.188, "formation_energy_eV_per_atom": -1.048, "structure_is_from": "the Materials Project"}], "energy_above_that_mixture_meV_per_atom": 80}, "structure": {"cell": {"a": 9.601, "b": 13.049, "c": 10.466, "beta": 112.29}, "sites": [["Rb", "4e", 0, 0.3541, 0.25], ["Sr", "4a", 0, 0, 0], ["Cd", "4e", 0, 0.6816, 0.25], ["Br", "4e", 0, 0.0994, 0.25], ["Br", "8f", 0.1302, 0.2099, 0.6191], ["Br", "8f", 0.1748, 0.4344, 0.9528]], "relaxed_in": "r²SCAN+rVV10", "before_relaxation": {"source": "a calculated one from the Alexandria database", "space_group": "C2/c", "cell": {"a": 9.994, "b": 13.31, "c": 10.94, "beta": 113.91}, "sites": [["Rb", "4e", 0, 0.3453, 0.25], ["Sr", "4a", 0, 0, 0], ["Cd", "4e", 0, 0.6834, 0.25], ["Br", "4e", 0, 0.0899, 0.25], ["Br", "8f", 0.1224, 0.2097, 0.6197], ["Br", "8f", 0.1778, 0.4392, 0.9378]]}}, "notes_on_the_results": {"notes": ["Through its 6 Br, Sr shares corners with 2 Sr (Sr–Br–Sr 127°) and 4 Cd. Through its 4 Br, Cd shares corners with 4 Sr. That count leaves out Rb.", "No moments survive from a start with parallel spins.", "The band gap is direct, at Γ."], "on_the_method": {"known_error": "On compounds with a large volume per atom in our tests, it missed measured formation enthalpies by 0.06 eV per atom and volumes by 1.7% on average. Its competing phases and elements may have used any of our builds. Put on one zero, their energies agreed within 0.13 meV per atom in nine of ten, but about one magnetic run in fifty ended in another state."}}, "run_times": {"relaxation_and_ground_state": ["The learned potential PET-MAD, first guess at the structure, which DFT may not use (16 atoms): 11 s on 4 vCPUs (AMD EPYC).", "r²SCAN+rVV10 single point (16 atoms, 18 k-points, spin-polarised): 10 s on 16 vCPUs (Intel Xeon).", "r²SCAN+rVV10 relaxation, 2 runs (16 atoms): 14 s (18 k-points, 7 steps) and 15 s (84 k-points, 2 steps) on 16 vCPUs (Intel Xeon).", "r²SCAN+rVV10 single point with band energies (16 atoms, 18 k-points, bands at 58 k-points): 18 s on 16 vCPUs (Intel Xeon).", "r²SCAN+rVV10 single point with band energies (16 atoms, 18 k-points, bands at 5 k-points): 36 s on 4 vCPUs (Intel Xeon).", "Together these used 18 vCPU-minutes."]}}